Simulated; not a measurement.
{"formula": "La3Ag2In4", "space_group": "C2/m", "property": "Bader charges", "method": {"name": "r²SCAN, with Bader's analysis of the density", "program": "our DFT code", "known_error": "In our tests on over 100 crystals, our DFT code's and VASP's mean charges of an element differed by 0.01 e in the median, and by about 0.3 e at most, in perchlorates, where our DFT code's match a calculation with all the electrons."}, "notes": ["Sites are numbered by element in the order of the structure's list, and are given only where an element's atoms differ by 0.05 e or more.", "A Bader charge is not an oxidation state: in a salt it's usually smaller, and in an alloy it also counts how the atoms share the space.", "Our own script averages the atoms' charges, and gives any maximum of the density on a bond between two like atoms of a non-metal or metalloid to those atoms.", "Electrons between the atoms, as in an electride, count as an atom's unless the density has a maximum there."], "caution": "The crystal's structure or ground state is in some doubt; see the notes after the results.", "structure": {"cell": {"a": 11.604, "b": 4.928, "c": 9.397, "beta": 114.39}, "sites": [["La", "2a", 0, 0, 0], ["La", "4i", 0.3257, 0, 0.3481], ["Ag", "4i", 0.4002, 0, 0.7304], ["In", "4i", 0.0298, 0, 0.3626], ["In", "4i", 0.2585, 0, 0.917]], "relaxed_in": "r²SCAN", "starting_structure": "a calculated one from the Alexandria database"}, "values": {"mean_charges_e": {"La": 1.38, "Ag": -0.81, "In": -0.63}, "charges_of_unlike_sites_e": {"In1": -0.65, "In2": -0.6}, "mean_basin_volumes_Å3": {"La": 24.9, "Ag": 27.0, "In": 29.0}}, "ground_state": {"method": "r²SCAN", "program": "our DFT code", "energy_above_hull_meV_per_atom": 6, "magnetic_order": "ferromagnetic"}, "notes_on_the_results": {"notes": ["The remaining notes are on the crystal's structure and ground state.", "DFT often gives a metal weak moments that the real one lacks, so this one's may not be real."]}, "run_times": {"this_property": ["Our DFT code, r²SCAN single point with Bader charges (9 atoms, 400 k-points, spin-polarised): 49 s on 16 vCPUs (AMD EPYC)."]}}